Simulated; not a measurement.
{"formula": "BiTeI", "space_group": "P3m1", "property": "Seebeck coefficient against doping and temperature", "of": {"carriers": "holes"}, "method": {"name": "Boltzmann equation at a constant relaxation time, on r²SCAN's bands with spin–orbit coupling and without rVV10", "program": "The DFT code and BoltzTraP2 26.3.1", "known_error": "In our tests on 18 doped crystals with gaps under 1 eV in r²SCAN, it missed 76 measured coefficients by 24 μV/K in the median, and nine in ten by under 100."}, "notes": ["BoltzTraP2 interpolated the bands from 350 k-points that symmetry leaves distinct, and misses further points near the edges by about 5 meV.", "The undoped values hang on the gap, and the coefficient above all on the assumption that electrons and holes have the same relaxation time. At 300 K they hold only for a perfect crystal, since a real one's defects can outnumber so few carriers.", "Each mass is that of one parabolic band with as many holes and the same conductivity or Seebeck coefficient. Those are of the holes alone, and count the undoped crystal's own among them.", "The values without an axis are for grains of all orientations side by side.", "While one sign of carrier conducts, the coefficient depends on how the relaxation time changes with energy, and not on its length. The second set of values has scattering in proportion to the density of states, which in doped crystals missed measurements by more, nearly always falling short, and sometimes had the wrong sign.", "Doping only moves the Fermi level in the static crystal's bands, which is crude at 10²¹ per cm³. Phonon drag and polarons are left out, and whether the crystal can be so doped or so heated isn't calculated.", "The remaining notes are on the crystal's structure and ground state.", "The ground state's two gaps alone don't show whether spin–orbit coupling has inverted the bands.", "Without spin–orbit coupling, the gap in r²SCAN+rVV10 of a compound of Pb, Bi or Po can be far wider than the real one, as it is in PbTe and Bi₂Te₃.", "With spin–orbit coupling a gap in r²SCAN+rVV10 is usually too narrow, unless the bands are inverted, so it needn't be nearer the real one than the gap without."], "caution": "Some of these results are doubtful; see the notes after them.", "structure": {"cell": {"a": 4.357, "c": 7.012}, "sites": [["Bi", "1a", 0, 0, 0], ["Te", "1b", "1/3", "2/3", 0.2426], ["I", "1c", "2/3", "1/3", 0.7005]], "relaxed_in": "r²SCAN+rVV10", "starting_structure": "a calculated one from the Materials Project"}, "values": {"net_doping_per_cm3": [1e+18, 1e+19, 1e+20, 1e+21], "seebeck_coefficient_microvolt_per_K": {"300 K": [407, 216, 90, 40], "600 K": [128, 326, 180, 80], "900 K": [-38, 171, 245, 117]}, "seebeck_coefficient_with_scattering_by_density_of_states_microvolt_per_K": {"300 K": [362, 168, 22, 6], "600 K": [-93, 221, 76, 15], "900 K": [-174, -58, 117, 29]}, "seebeck_coefficient_by_axis_microvolt_per_K": {"a": {"300 K": [405, 214, 89, 40], "600 K": [95, 323, 179, 80], "900 K": [-71, 142, 242, 114]}, "c": {"300 K": [417, 225, 94, 40], "600 K": [335, 343, 185, 84], "900 K": [239, 338, 256, 128]}}, "conductivity_over_relaxation_time_1e18_per_ohm_m_s": {"300 K": [0.075, 0.72, 5.4, 35], "600 K": [0.14, 0.57, 4.8, 33], "900 K": [0.74, 0.8, 4.2, 31]}, "conductivity_over_relaxation_time_by_axis_1e18_per_ohm_m_s": {"a": {"300 K": [0.094, 0.89, 6.6, 42], "600 K": [0.18, 0.7, 5.9, 40], "900 K": [0.99, 1.0, 5.1, 37]}, "c": {"300 K": [0.038, 0.37, 3.0, 20], "600 K": [0.058, 0.31, 2.7, 19], "900 K": [0.23, 0.36, 2.4, 18]}}, "undoped_seebeck_coefficient_microvolt_per_K": {"300 K": -116, "600 K": -80, "900 K": -64}, "undoped_seebeck_coefficient_with_scattering_by_density_of_states_microvolt_per_K": {"300 K": -324, "600 K": -230, "900 K": -182}, "undoped_seebeck_coefficient_by_axis_microvolt_per_K": {"a": {"300 K": -155, "600 K": -112, "900 K": -95}, "c": {"300 K": 183, "600 K": 185, "900 K": 217}}, "undoped_conductivity_over_relaxation_time_1e18_per_ohm_m_s": {"300 K": 0.0021, "600 K": 0.14, "900 K": 0.75}, "undoped_conductivity_over_relaxation_time_by_axis_1e18_per_ohm_m_s": {"a": {"300 K": 0.0027, "600 K": 0.19, "900 K": 1.0}, "c": {"300 K": 0.0007, "600 K": 0.045, "900 K": 0.22}}, "undoped_carriers_of_each_sign_per_cm3": {"300 K": 1.1e+16, "600 K": 9.1e+17, "900 K": 5.9e+18}, "fermi_level_below_the_valence_band_top_eV": {"300 K": [-0.07, 0.0, 0.11, 0.32], "600 K": [-0.17, -0.07, 0.08, 0.3], "900 K": [-0.21, -0.16, 0.02, 0.28]}, "conductivity_mass_in_electron_masses": {"300 K": [0.37, 0.39, 0.52, 0.81], "600 K": [0.49, 0.5, 0.58, 0.86], "900 K": [0.62, 0.63, 0.68, 0.92]}, "seebeck_mass_in_electron_masses": {"300 K": [0.51, 0.51, 0.68, 1.3], "600 K": [0.69, 0.7, 0.87, 1.4], "900 K": [0.94, 0.95, 1.1, 1.5]}, "highest_power_factor_over_relaxation_time_1e10_W_per_m_K2_s": {"300 K": 7.9, "600 K": 23, "900 K": 42}, "doping_at_that_power_factor_per_cm3": {"300 K": 4e+20, "600 K": 5e+20, "900 K": 9e+20}, "seebeck_coefficient_at_that_power_factor_microvolt_per_K": {"300 K": 68, "600 K": 106, "900 K": 123}, "with_a_coefficient_of_at_least_100_microvolt_per_K": {"highest_power_factor_over_relaxation_time_1e10_W_per_m_K2_s": {"300 K": 3.9}, "doping_at_that_power_factor_per_cm3": {"300 K": 7e+19}, "seebeck_coefficient_at_that_power_factor_microvolt_per_K": {"300 K": 100}}, "gap_of_these_bands_eV": 0.36}, "ground_state": {"method": "r²SCAN+rVV10", "program": "dft", "energy_above_hull_meV_per_atom": 0, "magnetic_order": "none"}, "notes_on_the_results": {"notes": ["The undoped crystal's own electrons and holes change the coefficient by 10 μV/K or more up to 10¹⁹ per cm³ at 600 K and up to 10¹⁹ at 900 K, and the second set's often at heavier doping and lower temperature too. Those values, of which some even have their sign reversed, hang on the gap, and on giving electrons and holes the same relaxation time. r²SCAN usually makes a gap too narrow. HSE06 gives these bands a gap of 0.44 eV.", "The bands have a gap of 0.36 eV, against a gap of 1.49 eV without spin–orbit coupling.", "Within 0.3 eV of their top, the valence bands have maxima at a point near k = (0.03, 0.02, 0.5) (one valley, in one spin–orbit branch) and at a point near k = (0.09, 0, 0.35) (6 valleys, in one spin–orbit branch, 0.19 eV lower). Here k is in the reciprocal axes of the conventional cell. Valleys with a barrier of under 15 meV between them count as one. Where the coupling parts the spins, a valley that is named for a point may lie beside it.", "The highest power factor is sought among the dopings of 10¹⁷ to 10²¹ per cm³ that give the coefficient the carriers' own sign, and leave the Fermi level within 0.5 eV of the gap. At 300 K its coefficient is under 100 μV/K in size, so the carriers' own conduction of heat would leave a poor thermoelectric."]}, "run_times": {"this_property": ["r²SCAN single point, 2 runs (3 atoms): 4 s (108 k-points) and 10 s (450 k-points) on 4 vCPUs (Intel Xeon 6975P-C).", "r²SCAN single point with band energies, 6 runs (3 atoms, 108 k-points): from 4 s (bands at 3 k-points) to 10 s (bands at 19 k-points) on 4 vCPUs, summing to 40 s.", "r²SCAN+SOC single point with band energies, 2 runs (3 atoms, 108 k-points): 28 s (bands at 54 k-points) and 28 s (bands at 69 k-points) on 4 vCPUs (Intel Xeon).", "r²SCAN+SOC single point with band energies, 2 runs (3 atoms, 108 k-points): 8 s (bands at 147 k-points) and 11 s (bands at 112 k-points) on 16 vCPUs.", "BoltzTraP2, band interpolation and Boltzmann transport (3 atoms, 8 bands, 350 irreducible k-points): 25 s on 4 vCPUs (AMD EPYC).", "BoltzTraP2, band interpolation and search for valleys (3 atoms, 8 bands, 350 irreducible k-points): 21 s on 4 vCPUs (AMD EPYC).", "Together these used 15 vCPU-minutes."]}}